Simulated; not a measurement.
{"formula": "TiNiPt3", "space_group": "C2/m", "property": "relaxed structure and formation energy", "method": {"name": "r²SCAN", "program": "our DFT code", "known_error": "On magnetic metals in our tests, it missed measured formation enthalpies by 0.08 eV per atom and volumes by 2% on average. Its competing phases and elements may have used any of our builds. Put on one zero, their energies agreed within 0.13 meV per atom in nine of ten, but about one magnetic run in fifty ended in another state."}, "notes": ["A learned potential took the relaxation's first steps, and DFT finished it. No distortion of lower symmetry was looked for, except any that an order of spins or orbitals brings, so the crystal may be unstable against one.", "The values with spin–orbit coupling rest on a further run, with no atom moved and the spins started along c. All the others leave it out. In our tests on six compounds, our DFT code and VASP differed by 0.01 eV per atom on average in the coupling's effect on the formation energy.", "The hull is built from a list of measured and predicted phases of these elements, in the same method. Most of those were relaxed by a learned potential and then loosely by DFT, which in a few left the potential's cell as it was.", "In our tests the cohesive energies of 22 transition metals missed by 0.4 eV per atom on average, and a compound carries its elements' errors in proportion.", "The states at the Fermi level are averaged over about 0.1 eV.", "A label such as Pt1 counts that element's sites, in the structure's order.", "The formation energy is relative to ω-Ti (lower in r²SCAN than its usual form), ferromagnetic fcc Ni and fcc Pt.", "Our list of phases has no other structure of this formula, so none was compared.", "r²SCAN can give a metal moments that are too large, or that the real one lacks, and can choose the wrong order."], "structure": {"cell": {"a": 13.907, "b": 3.837, "c": 5.447, "beta": 99.78}, "sites": [["Ti", "4i", 0.1064, 0, 0.0555], ["Ni", "4i", 0.3013, 0, 0.6517], ["Pt", "4i", 0.1101, 0, 0.5453], ["Pt", "4i", 0.2967, 0, 0.155], ["Pt", "4i", 0.4954, 0, 0.7519]], "relaxed_in": "r²SCAN", "before_relaxation": {"source": "a calculated one from the Alexandria database", "space_group": "C2/m", "cell": {"a": 14.016, "b": 3.856, "c": 5.512, "beta": 100.43}, "sites": [["Ti", "4i", 0.1071, 0, 0.0596], ["Ni", "4i", 0.3012, 0, 0.6519], ["Pt", "4i", 0.1088, 0, 0.5462], ["Pt", "4i", 0.2975, 0, 0.154], ["Pt", "4i", 0.4958, 0, 0.7536]]}}, "values": {"formation_energy_eV_per_atom": -0.662, "energy_above_hull_meV_per_atom": 74, "cohesive_energy_eV_per_atom": 5.94, "band_gap_eV": 0.0, "states_at_fermi_level_per_eV_per_atom": 0.75, "unenhanced_sommerfeld_coefficient_mJ_per_K2_per_mol_of_atoms": 1.76, "density_g_per_cm3": 16.04, "volume_Å3_per_atom": 14.32, "magnetic_order": "ferromagnetic", "kind_of_order_is_decided_in_this_method": true, "net_moment_μB_per_formula_unit": 0.77, "formation_energy_with_spin_orbit_eV_per_atom": -0.648, "band_gap_with_spin_orbit_eV": 0.0, "states_at_fermi_level_with_spin_orbit_per_eV_per_atom": 0.72, "dimensions_of_bonding": 3, "is_polar": false, "nearest_neighbours_Å": {"Ni–Pt": 2.61, "Ti–Pt": 2.61}, "neighbours": {"Ti": "9 Pt at 2.61 to 2.82 Å, 2 Ni at 2.68 Å and 1 Ti at 2.92 Å [cuboctahedron]", "Ni": "8 Pt at 2.61 to 2.75 Å, 2 Ti at 2.68 Å and 2 Ni at 2.77 Å [cuboctahedron]", "Pt1": "3 Ni (2 at 2.61 and 1 at 2.62 Å), 2 Ti at 2.66 and 2.79 Å and 7 Pt at 2.70 to 3.02 Å [cuboctahedron]", "Pt2": "3 Ti (1 at 2.61 and 2 at 2.71 Å), 4 Ni (2 at 2.67, 1 at 2.70 and 1 at 2.75 Å) and 5 Pt (2 at 2.70, 2 at 2.73 and 1 at 2.85 Å) [cuboctahedron]", "Pt3": "1 Ni at 2.66 Å, 7 Pt (1 at 2.68, 3 at 2.77 and 3 at 2.85 Å) and 4 Ti (2 at 2.70 and 2 at 2.82 Å) [cuboctahedron]"}, "lowest_mixture_of_other_formulas": [{"formula": "TiPt3", "space_group": "P-3m1", "share_of_atoms": 0.8, "formation_energy_eV_per_atom": -0.921, "structure_is_from": "the Materials Project"}, {"formula": "Ni", "share_of_atoms": 0.2}], "energy_above_that_mixture_meV_per_atom": 74}, "run_times": {"relaxation_and_ground_state": ["The learned potential PET-OMat, first guess at the structure, which DFT may not use (10 atoms): 8 s on 4 vCPUs (Intel Xeon).", "Our DFT code, r²SCAN single point, 2 runs (10 atoms): 11 s (72 k-points, spin-polarised) and 20 s (240 k-points, light settings) on 4 vCPUs (Intel Xeon).", "Our DFT code, r²SCAN single point, 21 runs (spin-polarised): from 8 s (10 atoms, 240 k-points, light settings) to 1.8 min (40 atoms, 240 k-points) on 16 vCPUs, summing to 15 min.", "Our DFT code, r²SCAN relaxation, 4 runs (spin-polarised): from 30 s (10 atoms, 288 k-points, 5 steps) to 44 s (40 atoms, 80 k-points, 4 steps) on 16 vCPUs, summing to 2.6 min.", "Our DFT code, r²SCAN single point with band energies (10 atoms, 960 k-points, bands at 431 k-points, spin-polarised): 72 s on 16 vCPUs (Intel Xeon).", "Our DFT code, r²SCAN single point with density of states (10 atoms, 144 k-points, 1,152-point k-mesh for the density of states, spin-polarised): 30 s on 16 vCPUs (Intel Xeon).", "Our DFT code, r²SCAN+SOC single point with density of states (10 atoms, 144 k-points, 1,152-point k-mesh for the density of states): 97 s on 16 vCPUs (Intel Xeon).", "Together these used 5.6 vCPU-hours."]}}